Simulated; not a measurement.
{"formula": "Ag5PS4Cl2", "space_group": "Amm2", "property": "Seebeck coefficient against doping and temperature", "of": {"carriers": "holes"}, "method": {"name": "Boltzmann equation at a constant relaxation time, on HSE06's bands with spin–orbit coupling, as our own script fitted them to its levels and r²SCAN's", "program": "The DFT code and BoltzTraP2 26.3.1", "known_error": "In our only tests with gaps over 1 eV in r²SCAN, on three oxides and TiCoSb, whose gaps reach 2.2 eV, it fell short of all 14 measured coefficients, typically by a third."}, "notes": ["BoltzTraP2 interpolated the bands from 252 k-points that symmetry leaves distinct, and misses further points near the edges by about 1 meV.", "Each mass is that of one parabolic band with as many holes and the same conductivity or Seebeck coefficient.", "The values without an axis are for grains of all orientations side by side.", "While one sign of carrier conducts, the coefficient depends on how the relaxation time changes with energy, and not on its length. The second set of values has scattering in proportion to the density of states, which in doped crystals missed measurements by more, nearly always falling short, and sometimes had the wrong sign.", "Doping only moves the Fermi level in the static crystal's bands, which is crude at 10²¹ per cm³. Phonon drag and polarons are left out, and whether the crystal can be so doped or so heated isn't calculated.", "The remaining notes are on the crystal's structure and ground state.", "r²SCAN puts Cu's and Ag's filled d levels too high, so such a compound's gap is typically 0.6 to 1.1 eV too narrow, and can close."], "caution": "Some of these results are doubtful; see the notes after them.", "structure": {"cell": {"a": 7.419, "b": 11.22, "c": 6.211}, "sites": [["Ag", "2a", 0, 0, 0], ["Ag", "8f", 0.2803, 0.1945, 0.4562], ["P", "2b", 0.5, 0, 0.0547], ["S", "4c", 0.272, 0, 0.2467], ["S", "4e", 0.5, 0.1463, 0.8524], ["Cl", "4d", 0, 0.1698, 0.7053]], "relaxed_in": "r²SCAN", "starting_structure": "a measured one from the Crystallography Open Database"}, "values": {"net_doping_per_cm3": [1e+18, 1e+19, 1e+20, 1e+21], "seebeck_coefficient_microvolt_per_K": {"300 K": [643, 445, 250, 76], "600 K": [724, 525, 328, 146], "900 K": [774, 576, 378, 188]}, "seebeck_coefficient_with_scattering_by_density_of_states_microvolt_per_K": {"300 K": [597, 400, 212, 28], "600 K": [672, 474, 276, 85], "900 K": [719, 520, 322, 131]}, "seebeck_coefficient_by_axis_microvolt_per_K": {"a": {"300 K": [620, 423, 234, 125], "600 K": [771, 573, 379, 214], "900 K": [840, 642, 445, 255]}, "b": {"300 K": [636, 438, 243, 66], "600 K": [710, 511, 314, 128], "900 K": [755, 557, 359, 168]}, "c": {"300 K": [680, 482, 280, 85], "600 K": [742, 544, 345, 155], "900 K": [784, 586, 388, 194]}}, "conductivity_over_relaxation_time_1e18_per_ohm_m_s": {"300 K": [0.021, 0.21, 2.1, 18], "600 K": [0.017, 0.17, 1.7, 15], "900 K": [0.014, 0.14, 1.4, 12]}, "conductivity_over_relaxation_time_by_axis_1e18_per_ohm_m_s": {"a": {"300 K": [0.006, 0.059, 0.55, 4.5], "600 K": [0.0053, 0.053, 0.53, 5.4], "900 K": [0.0056, 0.056, 0.56, 5.8]}, "b": {"300 K": [0.045, 0.45, 4.4, 36], "600 K": [0.034, 0.34, 3.4, 27], "900 K": [0.025, 0.25, 2.5, 21]}, "c": {"300 K": [0.012, 0.12, 1.3, 14], "600 K": [0.013, 0.13, 1.3, 12], "900 K": [0.011, 0.11, 1.1, 9.8]}}, "fermi_level_below_the_valence_band_top_eV": {"300 K": [-0.13, -0.07, 0.0, 0.1], "600 K": [-0.32, -0.2, -0.08, 0.07], "900 K": [-0.53, -0.35, -0.17, 0.03]}, "conductivity_mass_in_electron_masses": {"300 K": [1.3, 1.3, 1.3, 1.6], "600 K": [1.6, 1.6, 1.6, 1.9], "900 K": [2.0, 2.0, 2.1, 2.3]}, "seebeck_mass_in_electron_masses": {"300 K": [3.2, 3.2, 3.1, 2.6], "600 K": [3.0, 3.0, 3.0, 2.9], "900 K": [2.9, 2.9, 2.9, 2.9]}, "highest_power_factor_over_relaxation_time_1e10_W_per_m_K2_s": {"300 K": 16, "600 K": 32, "900 K": 44}, "doping_at_that_power_factor_per_cm3": {"300 K": 3e+20, "600 K": 8e+20, "900 K": 1e+21}, "seebeck_coefficient_at_that_power_factor_microvolt_per_K": {"300 K": 165, "600 K": 164, "900 K": 188}, "gap_of_these_bands_eV": 2.57}, "ground_state": {"method": "r²SCAN", "program": "dft", "energy_above_hull_meV_per_atom": 0, "magnetic_order": "none"}, "notes_on_the_results": {"notes": ["The bands are r²SCAN's, corrected by a fit to HSE06's own levels at 38 k-points. Near the edges the fit misses a point that is left out of it by about 5 meV, on average.", "The bands have a gap of 2.57 eV, against a gap of 1.81 eV in r²SCAN with spin–orbit coupling.", "Within 0.3 eV of their top, the valence bands have maxima at the zone-boundary point k = (0, 1, 0) (one valley), at the zone-boundary point k = (0, 0.5, 0.5) (2 valleys, 0.13 eV lower), at a point near k = (0.5, 0.99, 0.18) (2 valleys, 0.16 eV lower), at the zone-boundary point k = (0, 1, 0) (one valley, 0.17 eV lower) and further off at other points. Here k is in the reciprocal axes of the conventional cell. Valleys with a barrier of under 15 meV between them count as one.", "The highest power factor is sought among the dopings of 10¹⁷ to 10²¹ per cm³ that give the coefficient the carriers' own sign, and leave the Fermi level within 0.5 eV of the gap. At 900 K it is still rising at one of those limits."]}, "run_times": {"this_property": ["r²SCAN+SOC single point with band energies, 7 runs (12 atoms, 45 k-points): from 14 s (bands at 8 k-points) to 37 s (bands at 56 k-points) on 16 vCPUs (AMD EPYC), summing to 3.0 min.", "Gaussian-process model of a hybrid's correction to the bands, 3 runs: 1 to 2 s each on 4 vCPUs (Intel Xeon), summing to 4 s.", "HSE06+SOC single point with band energies, 3 runs (12 atoms, 3×3×3 k-mesh, light settings): from 74 s (bands at 9 k-points) to 82 s (bands at 12 k-points) on 32 vCPUs (AMD EPYC), summing to 3.9 min.", "BoltzTraP2, band interpolation and Boltzmann transport (12 atoms, 16 bands, 252 irreducible k-points): 6 s on 4 vCPUs (Intel Xeon).", "BoltzTraP2, band interpolation and search for valleys (12 atoms, 16 bands, 252 irreducible k-points): 2 s on 4 vCPUs (Intel Xeon).", "Together these used 2.9 vCPU-hours."]}}